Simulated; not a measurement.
{"formula": "BaZnO2", "space_group": "Pnma", "property": "phonon spectrum", "method": {"name": "harmonic phonons by finite displacements in r²SCAN", "program": "The DFT code for the forces and phonopy 4.13 for the interpolation, with our own scripts for the force constants and sums", "known_error": "In our tests of r²SCAN on insulators without moments, the highest optical frequency at Γ, without any longitudinal shift, was typically 1.3% from the measured one (91 crystals) and the entropy at 298 K 1.2% (62), with nine in ten within about 6 and 4%, but one soft polar mode was 30% too low."}, "notes": ["The force constants are from frozen waves at 8 distinct wavevectors, on a superlattice that is at least 6 Å across.", "The LO–TO splitting is from Born charges and ε∞ found by perturbation theory with r²SCAN.", "On a superlattice under 10 Å across the displacements may be off by 5% or more, since it has few of the long waves on which they rest.", "The sums over the modes are given whether or not the crystal survives to each temperature, and leave out anharmonicity and thermal expansion.", "An instability between the calculated wavevectors could be missed, as could a weak one to a uniform strain.", "The Debye temperature is that of a Debye spectrum with the same mean frequency, and can lie far from the usual one, which rests on the sound waves.", "The dispersion's lines are in the reciprocal axes of the conventional cell, and run from Γ up to the wave that doubles the primitive cell. A point with * is interpolated, which is least sure for the lowest branches, and can make a real mode imaginary. At ζ = 0 the longitudinal modes have their shift for that direction. On a superlattice under 10 Å across, a low mode with * can be off by half or more, as one was in our test of HfVGe.", "Wavevectors q are in the reciprocal axes of the conventional cell.", "The remaining notes are on the crystal's structure and ground state.", "The gap in r²SCAN is typically 20 to 30% too narrow, by our tests."], "caution": "The crystal's structure or ground state is in some doubt; see the notes after the results.", "values": {"has_imaginary_modes": false, "highest_frequency_cm-1": 603, "optical_frequencies_at_gamma_cm-1": [50, 54, 58, 70, 73, 78, 86, 87, 98, 98, 114, 117, 130, 136, 138, 141, 142, 149, 154, 204, 212, 220, 220, 224, 233, 238, 249, 269, 270, 289, 298, 302, 320, 322, 349, 381, 390, 420, 458, 463, 473, 554, 555, 557, 603], "frequencies_at_zone_boundary_cm-1": {"q = (0, 0, 1/2)": [31, 31, 31, 31, 56, 56, 68, 68, 83, 83, 83, 83, 106, 106, 130, 130, 142, 142, 146, 146, 151, 151, 213, 213, 215, 215, 230, 230, 244, 244, 269, 269, 300, 300, 321, 321, 349, 349, 387, 387, 458, 458, 469, 469, 556, 556, 603, 603], "q = (1/2, 0, 0)": [55, 55, 58, 58, 60, 60, 69, 69, 76, 76, 80, 80, 110, 110, 123, 123, 140, 140, 140, 140, 145, 145, 209, 209, 222, 222, 229, 229, 260, 260, 262, 262, 286, 286, 325, 325, 353, 353, 392, 392, 458, 458, 483, 483, 554, 554, 580, 580], "q = (1/2, 0, 1/2)": [56, 56, 58, 58, 60, 60, 71, 71, 75, 75, 80, 80, 114, 114, 116, 116, 134, 134, 140, 140, 151, 151, 210, 210, 222, 222, 229, 229, 260, 260, 263, 263, 286, 286, 325, 325, 362, 362, 382, 382, 464, 464, 477, 477, 557, 557, 579, 579], "q = (0, 1/2, 0)": [70, 70, 70, 70, 91, 91, 99, 99, 116, 116, 123, 123, 124, 124, 137, 137, 142, 142, 172, 172, 193, 193, 197, 197, 254, 254, 256, 256, 284, 284, 293, 293, 302, 302, 302, 302, 361, 361, 403, 403, 449, 449, 454, 454, 539, 539, 550, 550], "q = (0, 1/2, 1/2)": [70, 70, 71, 71, 92, 92, 97, 97, 119, 119, 121, 121, 126, 126, 135, 135, 142, 142, 171, 171, 193, 193, 198, 198, 249, 249, 267, 267, 277, 277, 286, 286, 304, 304, 314, 314, 354, 354, 406, 406, 449, 449, 454, 454, 539, 539, 550, 550], "q = (1/2, 1/2, 0)": [70, 70, 70, 70, 92, 92, 92, 92, 116, 116, 116, 116, 135, 135, 135, 135, 156, 156, 156, 156, 198, 198, 198, 198, 266, 266, 266, 266, 278, 278, 278, 278, 324, 324, 324, 324, 352, 352, 352, 352, 460, 460, 460, 460, 543, 543, 543, 543], "q = (1/2, 1/2, 1/2)": [71, 71, 71, 71, 91, 91, 91, 91, 118, 118, 118, 118, 132, 132, 132, 132, 157, 157, 157, 157, 198, 198, 198, 198, 265, 265, 265, 265, 279, 279, 279, 279, 323, 323, 323, 323, 352, 352, 352, 352, 460, 460, 460, 460, 543, 543, 543, 543]}, "dispersion_cm-1": {"(ζ, 0, 0)": {"ζ = 0": [0, 0, 0, 50, 54, 58, 70, 73, 78, 86, 87, 98, 104, 114, 117, 130, 136, 141, 142, 149, 149, 154, 204, 212, 220, 220, 224, 233, 238, 269, 270, 289, 293, 298, 302, 320, 322, 381, 390, 420, 429, 463, 473, 485, 554, 557, 573, 603], "ζ = 1/4*": [31, 32, 53, 56, 57, 60, 64, 67, 78, 81, 85, 92, 101, 112, 123, 126, 136, 140, 142, 145, 148, 151, 208, 214, 216, 221, 226, 232, 248, 264, 265, 279, 281, 299, 323, 323, 324, 369, 391, 414, 437, 463, 477, 485, 554, 558, 573, 594], "ζ = 1/2": [55, 55, 58, 58, 60, 60, 69, 69, 76, 76, 80, 80, 110, 110, 123, 123, 140, 140, 140, 140, 145, 145, 209, 209, 222, 222, 229, 229, 260, 260, 262, 262, 286, 286, 325, 325, 353, 353, 392, 392, 458, 458, 483, 483, 554, 554, 580, 580]}, "(0, ζ, 0)": {"ζ = 0": [0, 0, 0, 50, 54, 58, 70, 73, 78, 86, 88, 98, 98, 114, 117, 130, 136, 138, 141, 142, 149, 154, 204, 212, 220, 224, 233, 238, 249, 268, 269, 289, 298, 302, 320, 322, 349, 381, 390, 420, 458, 458, 463, 473, 554, 555, 557, 603], "ζ = 1/4*": [50, 55, 56, 66, 84, 88, 93, 97, 103, 111, 113, 114, 117, 120, 126, 131, 131, 139, 144, 144, 172, 176, 202, 209, 238, 249, 251, 256, 271, 276, 292, 297, 298, 307, 310, 340, 358, 367, 389, 425, 426, 440, 456, 467, 544, 547, 548, 573], "ζ = 1/2": [70, 70, 70, 70, 91, 91, 99, 99, 116, 116, 123, 123, 124, 124, 137, 137, 142, 142, 172, 172, 193, 193, 197, 197, 254, 254, 256, 256, 284, 284, 293, 293, 302, 302, 302, 302, 361, 361, 403, 403, 449, 449, 454, 454, 539, 539, 550, 550]}, "(0, 0, ζ)": {"ζ = 0": [0, 0, 0, 50, 54, 58, 70, 74, 78, 86, 87, 98, 98, 114, 117, 130, 138, 141, 142, 149, 154, 157, 204, 212, 220, 220, 224, 233, 238, 249, 269, 270, 298, 302, 320, 322, 349, 349, 381, 394, 458, 459, 463, 473, 555, 557, 602, 603], "ζ = 1/4*": [16, 16, 29, 44, 44, 64, 70, 75, 79, 80, 86, 94, 95, 116, 119, 135, 141, 142, 143, 144, 153, 156, 207, 213, 218, 218, 227, 232, 240, 248, 269, 270, 299, 301, 321, 321, 349, 349, 383, 392, 458, 458, 465, 472, 555, 556, 602, 603], "ζ = 1/2": [31, 31, 31, 31, 56, 56, 68, 68, 83, 83, 83, 83, 106, 106, 130, 130, 142, 142, 146, 146, 151, 151, 213, 213, 215, 215, 230, 230, 244, 244, 269, 269, 300, 300, 321, 321, 349, 349, 387, 387, 458, 458, 469, 469, 556, 556, 603, 603]}}, "density_of_states": {"bin_width_cm-1": 40, "percent_of_modes": [1, 10, 16, 15, 4, 5, 11, 9, 6, 4, 1, 8, 0, 6, 2, 0]}, "mean_frequency_cm-1": 244, "mean_frequency_by_element_cm-1": {"Ba": 105, "Zn": 174, "O": 348}, "debye_temperature_of_the_mean_frequency_K": 468, "widest_gap_cm-1": 53, "branch_groups": [{"branches": 44, "range_cm-1": [0, 485], "kinetic_energy_percent": {"O": 47, "Ba": 27, "Zn": 26}}, {"branches": 4, "range_cm-1": [538, 603], "kinetic_energy_percent": {"O": 86, "Zn": 13}}], "zero_point_energy_meV_per_atom": 45.3, "vibrational_free_energy_meV_per_atom": {"50 K": 45, "100 K": 42, "200 K": 26, "298 K": 2, "600 K": -114, "1000 K": -325}, "vibrational_entropy_J_per_K_mol_atoms": {"50 K": 3.0, "100 K": 9.1, "200 K": 20.0, "298 K": 28.1, "600 K": 44.2, "1000 K": 56.7}, "isochoric_heat_capacity_J_per_K_mol_atoms": {"50 K": 5.8, "100 K": 12.1, "200 K": 18.9, "298 K": 21.7, "600 K": 24.0, "1000 K": 24.6}, "isochoric_specific_heat_at_298_K_J_per_g_K": 0.369, "mean_on_site_force_constant_N_per_m": {"Ba": 107, "Zn": 169, "O": 128}, "rms_displacement_along_one_axis_at_298_K_Å": {"Ba": 0.093, "Zn": 0.096, "O": 0.096}, "rms_displacement_along_one_axis_at_0_K_Å": {"Ba": 0.037, "Zn": 0.045, "O": 0.06}, "rms_displacement_by_axis_at_298_K_Å": {"Ba": {"a": 0.099, "b": 0.082, "c": 0.096}, "Zn": {"a": 0.098, "b": 0.096, "c": 0.093}, "O": {"a": 0.098, "b": 0.094, "c": 0.097}}}, "structure": {"cell": {"a": 6.021, "b": 3.486, "c": 12.434}, "sites": [["Ba", "4c", 0.0722, 0.25, 0.1576], ["Zn", "4c", 0.3946, 0.25, 0.9286], ["O", "4c", 0.2012, 0.25, 0.5129], ["O", "4c", 0.2497, 0.25, 0.7954]], "relaxed_in": "r²SCAN", "starting_structure": "a calculated one from the Alexandria database"}, "ground_state": {"method": "r²SCAN", "program": "dft", "energy_above_hull_meV_per_atom": 42, "magnetic_order": "none"}, "notes_on_the_results": {"notes": ["The optical frequencies at Γ are without the shift of the longitudinal modes, which takes none above the highest.", "The zone's boundary is listed only where a wave doubles the cell. The softest mode there has 63% of its kinetic energy on Ba, 25% on Zn and 12% on O.", "The remaining notes are on the crystal's structure and ground state.", "The crystal lies 42 meV per atom above another structure of this formula, a measured one (COD 1540010) in space group P3_121."]}, "run_times": {"this_property": ["r²SCAN single point, 17 runs (16 atoms, 64 k-points): 14 to 26 s each on 4 vCPUs (AMD EPYC), summing to 6.4 min.", "r²SCAN single point, 48 runs (32 atoms, 32 k-points): 15 to 36 s each on 16 vCPUs, summing to 14 min.", "r²SCAN DFPT permittivity and Born charges with their ground state (16 atoms, 64 k-points, further k-points of its own for the field's response): 20 s on 16 vCPUs (AMD EPYC).", "phonopy, phonon spectrum and thermal properties from given force constants (16 atoms): 2 s on 4 vCPUs (AMD EPYC).", "phonopy, phonon density of states from given force constants (16 atoms): 1 s on 4 vCPUs (AMD EPYC).", "phonopy, phonon dispersion from given force constants (16 atoms): 1 s on 4 vCPUs (AMD EPYC).", "Together these used 4.4 vCPU-hours."]}}